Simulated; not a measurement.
{"formula": "Zn8TeSe7", "space_group": "F-43m", "property": "barrier to an ion's migration", "of": {"ion": "Zn", "charge": 2, "mechanism": "interstitial", "path": "the easiest"}, "method": {"name": "r²SCAN in a supercell, on paths from nudged elastic bands in the learned potential PET-MAD", "program": "The DFT code, with UPET 0.3.1 and ASE 3.30 for the paths", "known_error": "For insulators' own interstitials we have compared only four barriers with measurements, and plain r²SCAN was 0.2 to 0.4 eV too low for F in three fluorites, and 0.06 for Ag in AgBr."}, "notes": ["The barrier is the least energy, above the lowest form of one isolated interstitial, at which the hops that were found join into an endless path. The energy to make the interstitial, its binding to other defects, and zero-point motion are left out.", "The supercell has 64 atoms and repeats every 11.4 Å, with the crystal's lattice held. The interstitial is made by adding Zn²⁺, against a uniform background charge, so no polaron goes with it.", "The potential's own values and the hops' lengths come from structures that the learned potential PET-MAD relaxed and DFT didn't. The potential was trained on r²SCAN, and has no notion of charge.", "Within one search, any second potential only recalculates the energies, with no atom moved, and its figures aren't given here.", "Fixed settings of the search for hops, unless a run says otherwise: BFGS relaxes the defect's forms to 0.015 eV/Å or for 150 steps, whichever comes first. A band starts with 5 to 9 images between its ends, and has springs of 1 eV/Å² and the improved tangent. FIRE moves it to 0.3 eV/Å or for 25 steps, and then, with its top image climbing and looser limits for the others, to 0.04 eV/Å or for 80 steps. A band that passes a resting place is split there. A top image that hasn't settled is then moved on its own, by BFGS. A hop is given up if its ends relax to other places, if over 0.12 eV/Å is left on its top image, or if an atom jumps over 2.2 Å between images. In a larger cell BFGS relaxes each form and saddle to 0.01 eV/Å or for 110 steps, with a saddle kept from moving along its band. Any band still running 120 minutes into the search is stopped, and so is any relaxation at 180 minutes.", "Fixed settings of DFT's correction of a hop: it takes up to 10 quasi-Newton steps, which start from the potential's force constants and move no atom over 0.2 Å. They end once the next is predicted to change the energy by under 0.02 eV, or 0.06 after the last that is allowed, and that change is added. A saddle whose first forces reach 0.15 eV/Å (rms) is also tested by a step off it, if any step is left.", "The values leave out spin–orbit coupling.", "The remaining notes are on the crystal's structure and ground state.", "The gap in r²SCAN is typically 20 to 30% too narrow, by our tests.", "With spin–orbit coupling a gap in r²SCAN is usually too narrow, so it needn't be nearer the real one than the gap without."], "caution": "Some of these results are doubtful; see the notes after them.", "structure": {"cell": {"a": 11.449}, "sites": [["Zn", "16e", 0.1299, 0.1299, 0.1299], ["Zn", "16e", 0.6247, 0.6247, 0.6247], ["Te", "4a", 0, 0, 0], ["Se", "4b", 0.5, 0.5, 0.5], ["Se", "24g", 0.5005, 0.25, 0.25]], "relaxed_in": "r²SCAN", "starting_structure": "an ordered model of a disordered alloy, made by putting other elements into a structure from the Materials Project or the Crystallography Open Database and relaxing it with the learned potential PET-OMat"}, "values": {"barrier_eV": 0.53, "path_crosses_the_crystal": "in all three directions", "hops_calculated_in_DFT": [{"between": "form A and form C", "length_Å": 2.46, "direction": "along ⟨111⟩", "saddle_above_the_lowest_form_eV": 0.49}, {"between": "form B and form C", "length_Å": 2.49, "direction": "along ⟨111⟩", "saddle_above_the_lowest_form_eV": 0.53}, {"between": "form C and form C", "atoms_move_by_Å": [2.5, 2.48], "saddle_above_the_lowest_form_eV": 0.71}, {"between": "form C and form C", "atoms_move_by_Å": [2.5, 2.5], "saddle_above_the_lowest_form_eV": 0.73}], "energy_above_the_lowest_form_eV": {"form A": 0.0, "form B": 0.1, "form C": 0.49}, "neighbours_of_the_moving_ion": {"at_the_limiting_saddle": "3 Se at 2.52 to 2.57 Å and 1 Te at 3.21 Å", "nearest_other_atom_there": "Zn at 2.58 Å", "nearest_Se_there_had_they_not_moved": "2.51 to 2.60 Å"}, "by_the_learned_potential_alone": {"barrier_without_size_correction_eV": null, "energies_along_the_limiting_hop_without_size_correction_eV": [0.11, 0.25, 0.44, 0.53, 0.53, 0.44, 0.36], "limiting_hop_bows_by_Å": 0.0}}, "ground_state": {"method": "r²SCAN", "program": "dft", "energy_above_hull_meV_per_atom": 13, "magnetic_order": "none"}, "notes_on_the_results": {"notes": ["As the potential relaxes it in this supercell, without DFT, the interstitial can rest in several forms. Form A is at (0.13, 0.13, 0.87), with 3 Se at 2.48 Å and 1 Te at 2.61 Å. Form B, which is 0.11 eV higher, is at (0.12, 0.12, 0.38), with 4 Se at 2.49 Å and 6 Zn at 2.95 to 2.99 Å. Form C, which is 0.36 eV higher, is at (0.00, 0.00, 0.25), with 1 Te at 2.84 Å, 5 Se at 2.86 to 2.95 Å and 4 Zn at 2.64 Å. Form D, which is 0.48 eV higher, is at (0.25, 0.25, 0.75), with 6 Se at 2.87 to 2.92 Å and 4 Zn at 2.61 Å.", "For the interstitial, DFT's energy is that of a structure which the potential relaxed and DFT didn't, since DFT's forces on it were already small.", "The barrier isn't corrected for the strain between the defect and its periodic copies, which is often worth 0.1 eV. The potential's correction, from a cell of 256 atoms (19.8 Å), wasn't applied, since its energies, on structures that it relaxed and DFT didn't, shift there against each other by up to 0.25 eV, which is more than strain would explain, so the cell's size may matter more than usual.", "On the potential's interstitial and saddle, r²SCAN found forces of 0.09 eV/Å (rms). Relaxing the saddle in r²SCAN moved atoms by up to 0.20 Å. That took 1 step for the saddle.", "The potential's own barrier has no value, since the interstitial's forms shift against each other by 0.18 eV between supercells of 64 and 256 atoms. Taken as they stand, its energies give 0.53 eV in this supercell.", "The search follows a limited number of forms and hops, and can miss a lower path. Of 6 candidate hops, 5 were followed to a saddle."]}, "run_times": {"this_property": ["The learned potential PET-MAD, relaxations and nudged elastic bands for an interstitial's hops (65 atoms, at least 5 paths, minima and saddles relaxed again with 257 atoms): 2.9 min on 16 vCPUs (AMD EPYC).", "The learned potential PET-MAD, finite-difference Hessian to precondition DFT's steps, 7 runs (65 atoms): 51 to 79 s each on 4 vCPUs (AMD EPYC), summing to 7.0 min.", "r²SCAN single point, 15 runs (65 atoms, 1 k-point, charged cell): 31 to 44 s each on 4 vCPUs (AMD EPYC), summing to 8.6 min.", "Together these used 1.8 vCPU-hours."]}}